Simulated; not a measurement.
{"formula": "KIn2CrCl6", "space_group": "P2_1/c", "property": "orbital make-up of the electronic states", "method": {"name": "r²SCAN+U+rVV10 (U = 1 eV on Cr), with Löwdin's projections of the states", "program": "our DFT code", "known_error": "In our tests on eleven compounds of Cr to Ni, VASP's U, which acts on other orbitals than our DFT code's, gave the d states 1 to 9 points more of the valence edge, in one made the lowest empty state another band's, and moved the d states' centre up by up to 0.4 eV and the anion's p down by up to 0.6 in the five where those were compared, while another choice of orbitals often changes a share by 10 to 60% of itself."}, "notes": ["Our DFT code projects the states on free atoms' orbitals, made orthogonal by Löwdin's method, and our own script averages over energy, so counts and shares are approximate.", "A shell's centre is the mean energy of the middle 80% of its filled states, over all its element's atoms, and its marks are the means around their 10% and 90% points. Its count includes its share of the bonds, so a formally empty shell has one too.", "Energies are from the valence-band top, and states are counted down to −17 eV. A shell may have gaps between its marks, so its centre is a mean and needn't be a level. Weight in a distant band can pull a mark far out, and the centre too.", "The U lowers the filled states of the shell that it acts on and raises the empty ones, so these figures depend on its size.", "The shares of the highest filled and the lowest empty state are means over any states that are degenerate with them. Those within 0.3 eV can differ, since a flatter band nearby can outweigh that state.", "The rest of the states lies in shells that aren't named, such as most elements' outer s, or in no orbital, as between the atoms. Most metals' empty p shells aren't projected on, so their neighbours' counts and shares take in part of that weight.", "These states are calculated without spin–orbit coupling, which would split In 5p.", "The remaining notes are on the crystal's structure and ground state.", "In our tests on five chlorides and bromides, the gap in r²SCAN with a U was up to 1.5 eV too narrow.", "r²SCAN+U+rVV10 can choose the wrong magnetic order, or give one to a crystal that really has none."], "values": {"filled_shells": {"K 3p": {"electrons_per_atom": 6.0, "centre_eV": -12.95, "lower_mark_eV": -13.0, "upper_mark_eV": -12.9}, "In 5s": {"electrons_per_atom": 1.9, "centre_eV": -1.99, "lower_mark_eV": -5.0, "upper_mark_eV": -0.2}, "In 5p": {"electrons_per_atom": 0.8, "centre_eV": null, "lower_mark_eV": null, "upper_mark_eV": -1.2}, "Cr 3d": {"electrons_per_atom": 4.4, "centre_eV": -3.16, "lower_mark_eV": -5.7, "upper_mark_eV": -1.5}, "Cl 3p": {"electrons_per_atom": 5.5, "centre_eV": -2.97, "lower_mark_eV": -4.6, "upper_mark_eV": -1.6}}, "shares_within_0.3_eV_of_the_valence_band_top_percent": {"In 5s": 50, "Cl 3p": 40, "In 5p": 4, "Cr 3d": 4, "the rest": 2}, "shares_within_0.3_eV_of_the_conduction_band_bottom_percent": {"Cr 3d": 60, "Cl 3p": 31, "In 5p": 1, "In 5s": 1, "the rest": 7}, "shares_of_the_highest_filled_state_percent": {"In 5s": 48, "Cl 3p": 41, "Cr 3d": 5, "In 5p": 4, "the rest": 2}, "shares_of_the_lowest_empty_state_percent": {"Cr 3d": 61, "Cl 3p": 24, "In 5p": 4, "In 5s": 1, "the rest": 10}, "other_spins_edge_below_the_valence_band_top_eV": 0.07, "other_spins_edge_above_the_conduction_band_bottom_eV": 1.21, "top_and_bottom_have_opposite_spins": false}, "structure": {"cell": {"a": 6.607, "b": 8.107, "c": 11.698, "beta": 119.75}, "sites": [["K", "2a", 0, 0, 0], ["In", "4e", 0.198, 0.073, 0.7389], ["Cr", "2d", 0.5, 0, 0.5], ["Cl", "4e", 0.1764, 0.1501, 0.4802], ["Cl", "4e", 0.2771, 0.7447, 0.9315], ["Cl", "4e", 0.3883, 0.0637, 0.2794]], "relaxed_in": "r²SCAN+U+rVV10 (U = 1 eV on Cr)", "starting_structure": "a calculated one from the Alexandria database"}, "ground_state": {"method": "r²SCAN+U+rVV10", "program": "our DFT code", "energy_above_hull_meV_per_atom": 52, "magnetic_order": "ferromagnetic"}, "notes_on_the_results": {"notes": ["Part of In 5p lies far down, among the s bands, which pull its lower mark down to −15.4 eV, and can pull its centre too, which comes out at −5.23 eV, so neither is given as a value.", "The highest energy at which K 3p holds most of the states is −12.91 eV, and the next band begins 7.55 eV above that."]}, "run_times": {"this_property": ["Our DFT code, r²SCAN+U+rVV10 single point with density of states (20 atoms, 36 k-points, 378-point k-mesh for the density of states, spin-polarised): 2.9 min on 16 vCPUs (Intel Xeon)."]}}